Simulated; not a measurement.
{"formula": "Gd2Hf2O7", "space_group": "Fd-3m", "property": "magnetic ground state among collinear orders", "method": {"name": "r²SCAN", "program": "dft", "known_error": "On compounds whose moments are Gd's in our tests, it told rightly whether a magnet has a net moment or is an antiferromagnet in 74 of 88, and gave a net moment to 14 of the 68 antiferromagnets."}, "notes": ["The moments are spins alone, and a site's is that within a sphere whose radius is about 0.4 of its atom's shortest bond.", "The values with spin–orbit coupling rest on a further run, with no atom moved and the spins started along c. All the others leave it out.", "The gap in r²SCAN is typically 20 to 30% too narrow, by our tests."], "caution": "Some of these results are doubtful; see the notes after them.", "structure": {"origin_choice": 2, "cell": {"a": 10.536}, "sites": [["Gd", "16c", 0, 0, 0], ["Hf", "16d", 0.5, 0.5, 0.5], ["O", "8a", 0.125, 0.125, 0.125], ["O", "48f", 0.4139, 0.125, 0.125]], "relaxed_in": "r²SCAN", "starting_structure": "a calculated one from the Materials Project"}, "values": {"magnetic_order": "antiferromagnetic", "kind_of_order_is_decided_in_this_method": true, "net_moment_μB_per_formula_unit": 0.0, "site_moments_μB": {"Gd": [6.86, -6.86]}, "with_spin_orbit": {"sizes_of_spin_moments_μB": {"Gd": 6.83}}, "without_it_on_the_same_k_points": {"sizes_of_spin_moments_μB": {"Gd": 6.86}}, "list_of_orders": [{"order": "spins opposed in 2/3 of the Gd–Gd pairs at 3.72 Å and 1/3 at 6.45 Å", "energy_meV_per_magnetic_atom": -2.3}, {"order": "the ground state's order (spins opposed in 2/3 of the Gd–Gd pairs at 3.72 Å and 2/3 at 6.45 Å)", "energy_meV_per_magnetic_atom": -2.2}, {"order": "spins opposed in half of the Gd–Gd pairs at 3.72 Å and half at 6.45 Å", "energy_meV_per_magnetic_atom": -1.7}, {"order": "spins opposed in 1/3 of the Gd–Gd pairs at 3.72 Å and 2/3 at 6.45 Å", "energy_meV_per_magnetic_atom": -1.2}, {"order": "parallel spins", "energy_meV_per_magnetic_atom": 0}]}, "ground_state": {"method": "r²SCAN", "program": "dft", "energy_above_hull_meV_per_atom": 0}, "notes_on_the_results": {"notes": ["By their coarse meshes of k-points, the list's energies can be several meV off.", "Spins are opposed in 2/3 of the Gd–Gd pairs at 3.72 Å. The spins form alternating (100) layers, 2.6 Å apart.", "This is the lowest state found from five collinear starts. The list's distances and energies, per Gd, are from rougher runs with fewer k-points, on the structure relaxed from parallel spins. With the full k-points, and relaxed only where that promised a gain, this state lies 2.2 meV per Gd below parallel spins. The order that is lowest in the list has no final run to set against this one, so the pattern of the opposed spins is in doubt."]}}